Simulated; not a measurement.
{"formula": "CoNi2IrAl4", "space_group": "R-3m", "property": "plasma frequency and Fermi velocity", "method": {"name": "r²SCAN", "program": "The DFT code and BoltzTraP2 26.3.1", "known_error": "In our tests on 28 metals, its plasma frequencies missed the measured ones by 13% in the median and were mostly too high, most of all in the magnets Fe and FeSn, at 1.7 and 2.6 times the measured."}, "notes": ["BoltzTraP2 interpolated the bands from 213 irreducible k-points. The sums over the Fermi surface are at 300 K, without spin–orbit coupling. The plasma frequency is Drude's, unscreened. All electrons are taken to have one mean free path λ, which isn't calculated. Correlations that make electrons heavier are left out.", "These are the figures of the magnetic order that is given, and can change much with that order.", "The remaining notes are on the crystal's structure and ground state.", "r²SCAN puts the magnetic metals Cr, Fe and Co too low in energy beside many of their compounds, so one that has been made can seem unstable, most of all where that element is among its competing phases.", "r²SCAN can give a metal moments that are too large, or that the real one lacks, and can choose the wrong order."], "structure": {"cell": {"a": 4.112, "c": 20.135}, "sites": [["Co", "3a", 0, 0, 0], ["Ni", "6c", 0, 0, 0.2497], ["Ir", "3b", 0, 0, 0.5], ["Al", "6c", 0, 0, 0.1223], ["Al", "6c", 0, 0, 0.3725]], "relaxed_in": "r²SCAN", "starting_structure": "a calculated one from the Alexandria database"}, "values": {"plasma_frequency_eV": 4.92, "rms_fermi_velocity_1e5_m_per_s": 5.7, "resistivity_times_mean_free_path_1e-16_ohm_m2": 15.0, "lowest_plasma_frequency_eV": 4.62, "highest_plasma_frequency_eV": 5.06, "resistivity_times_mean_free_path_along_best_axis_1e-16_ohm_m2": 14.4, "resistivity_times_mean_free_path_along_worst_axis_1e-16_ohm_m2": 16.2, "spin_polarisation_of_current_percent": 52}, "ground_state": {"method": "r²SCAN", "program": "dft", "energy_above_hull_meV_per_atom": 32, "magnetic_order": "ferromagnetic"}, "notes_on_the_results": {"notes": ["The plasma frequency is 5.06 eV in the ab plane and 4.62 along c, with a root mean square of 4.92.", "The resistivity times λ is 14.4 × 10⁻¹⁶ Ω m² in the ab plane and 16.2 along c, with a harmonic mean of 15.0.", "The mean plasma frequency is 4.29 eV for the majority spin and 2.41 eV for the minority spin, which add in squares. In these sums the two spins have 0.14 and 0.21 states per eV and atom, with root-mean-square velocities of 7.83 and 3.61 × 10⁵ m/s. With one relaxation time, the current's spin polarisation is 52%, in favour of the majority spin."]}, "run_times": {"this_property": ["r²SCAN single point with band energies, 3 runs (8 atoms, 1,600 k-points, spin-polarised): from 11 s (bands at 98 k-points) to 16 s (bands at 320 k-points) on 16 vCPUs (AMD EPYC), summing to 39 s.", "BoltzTraP2, band interpolation and Boltzmann transport, 2 runs (8 atoms, 10 bands): 19 s (213 irreducible k-points) and 23 s (98 irreducible k-points) on 4 vCPUs (AMD EPYC).", "Together these used 13 vCPU-minutes."]}}